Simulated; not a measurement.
{"formula": "La2W2O9", "space_group": "P-1", "property": "point defect", "of": {"defect": "C on O's site", "site": ["O", "2i", 0.4873, 0.1542, 0.7233]}, "method": {"name": "r²SCAN supercell at one k-point, searched from several starting structures in PBEsol, corrected for its size, and set against HSE06's band edges", "program": "VASP 6.6.1, with our DFT code for the band edges and the permittivity, and pydefect 0.10.1 for the correction", "known_error": "Twenty-four acceptors' levels were 0.26 eV from measured ones on average, and mostly too deep; formation energies were 0.5 eV off for Schottky and Frenkel pairs, nearly all in halides, and a like calculation of neutral oxygen vacancies was 0.8 eV off."}, "notes": ["No charge more positive than +4 was calculated, though it may reach one, so a level may be missing, and the formation energy too high. Only the nearest neighbours are listed, so longer bonds may be left out. In such a compound of W, HSE06's gap may be too wide as well as too narrow, and the levels' depths err with it. The edges' error also passes into the formation energies of charged states, and of those with a shallow or localised carrier.", "The remaining notes are on the crystal's structure and ground state.", "In a wide-gap oxide of Ti, V, Nb, Ta, Mo or W, the gap in r²SCAN is typically 0 to 15% below the measured edge of absorption, by our tests."], "caution": "Some of these results are doubtful; see the notes after them.", "values": {"host_band_gap_eV": 4.49, "stable_charges": [4, 2, 0, -2], "further_charges_may_be_stable": true, "transition_levels": [{"charges": "+4/+2", "above_valence_band_eV": 2.75, "below_conduction_band_eV": 1.74}, {"charges": "+2/0", "above_valence_band_eV": 3.02, "below_conduction_band_eV": 1.47}, {"charges": "0/-2", "above_valence_band_eV": 3.3, "below_conduction_band_eV": 1.19}], "formation_energy_with_fermi_level_at_valence_band_top_eV": {"+4": -7.62, "+3": -4.53, "+2": -2.12, "+1": 1.08, "0": 3.92, "-1": 7.61, "-2": 10.52}, "formation_energy_with_fermi_level_in_mid_gap_eV": null, "growth_for_these_energies": {"favours_the_defect": "most", "chemical_potentials_from_elements_at_0_K_eV": {"C": 0.0, "O": -3.2}, "in_equilibrium_with": ["elemental C", "solid La₂WO₆ from the Materials Project", "solid WC from the Materials Project"]}, "capture_of_a_carrier": {"charge_before": 2, "captures": "hole", "zero_phonon_line_eV": 2.41, "relaxation_energy_eV": 1.71, "mean_phonon_energy_meV": null, "huang_rhys_factor": null, "classical_barrier_to_nonradiative_capture_eV": null, "emission_peak_if_radiative_eV": null, "emission_width_at_300_K_eV": null}}, "structure": {"cell": {"a": 7.048, "b": 7.292, "c": 7.304, "alpha": 70.42, "beta": 83.41, "gamma": 84.98}, "sites": [["La", "2i", 0.124, 0.4123, 0.2708], ["La", "2i", 0.3427, 0.8486, 0.742], ["W", "2i", 0.2219, 0.9385, 0.2711], ["W", "2i", 0.3435, 0.3543, 0.7971], ["O", "2i", 0.0091, 0.0955, 0.2288], ["O", "2i", 0.1581, 0.7459, 0.4909], ["O", "2i", 0.1545, 0.354, 0.65], ["O", "2i", 0.1818, 0.5282, 0.9038], ["O", "2i", 0.2275, 0.8181, 0.0887], ["O", "2i", 0.3127, 0.0899, 0.4166], ["O", "2i", 0.3564, 0.1973, 0.0544], ["O", "2i", 0.4786, 0.4649, 0.292], ["O", "2i", 0.4873, 0.1542, 0.7233]], "relaxed_in": "r²SCAN", "starting_structure": "a measured one from the Crystallography Open Database"}, "ground_state": {"method": "r²SCAN", "program": "our DFT code", "energy_above_hull_meV_per_atom": 0, "magnetic_order": "none"}, "notes_on_the_results": {"notes": ["Charges from +4 to −2 were calculated, in a supercell of 78 atoms whose images lie 9.7 Å apart. There, at one mean-value k-point, away from Γ, VASP relaxed 21 defect structures with PBEsol, and then, with r²SCAN, the best at each charge that the defect held. A relaxation stops, often at its first step in the second functional, once it is predicted to gain under 4 meV more in the first or 8 meV in the second, and that gain is counted. One that runs out of steps may have up to 50 meV left. The size correction (after Kumagai and Oba) uses a static permittivity of 15 to 39 by axis. Of three sites it is on the one that is lowest at a charge of −2, by 0.14 and 0.70 eV in PBEsol. Its other charges were started only there, and on another site its levels may differ. Of the nine sites that O has, only three were calculated.", "Aligned by the mean electrostatic potential, HSE06's valence-band top lies 0.69 eV below r²SCAN's, and its conduction-band bottom 0.41 eV above r²SCAN's, whose gap is 3.39 eV with the supercell's settings. These values leave out spin–orbit coupling, which narrows the ground state's gap by 0.02 eV. Unless it is said below, a deep level stays put while those edges move, so its depth changes by that edge's shift.", "The level (+4/+2) takes more than one electron at once (negative U), and there the charge +3 lies 0.34 eV higher. The level (+2/0) takes more than one electron at once (negative U), and there the charge +1 lies 0.18 eV higher. The level (0/−2) takes more than one electron at once (negative U), and there the charge −1 lies 0.39 eV higher.", "At a charge of −2, it has 2 W at 1.83 to 1.99 Å and 1 La at 2.48 Å, where O had 2 W at 1.89 to 2.10 Å and 1 La at 2.49 Å. At a charge of 0, it has 1 O at 1.47 Å, 2 W at 1.93 to 2.17 Å and 1 La at 2.59 Å, where O had 2 W at 1.89 to 2.10 Å and 1 La at 2.49 Å, and lies 0.6 Å off the site. At a charge of +2, it has 2 O at 1.42 Å and 2 W at 2.04 to 2.14 Å, where O had 2 W at 1.89 to 2.10 Å and 1 La at 2.49 Å (of which 1 La is now 3.05 Å away), and lies 0.9 Å off the site, and one O atom has moved 1.0 Å towards the defect's site. At a charge of +4, it has 2 O at 1.30 Å, where O had 2 W at 1.89 to 2.10 Å and 1 La at 2.49 Å (of which 1 La is now 3.38 Å away and 2 W are now 2.26 to 3.44 Å away), and lies 1.8 Å off the site, and one O atom has moved 1.1 Å towards the defect's site.", "At a charge of +2 the defect can capture a hole from the valence-band top, which frees 2.41 eV. The atoms then rearrange, by 14.7 amu^½ Å in mass-weighted distance, and give 1.71 eV to phonons, so the emission peaks at 0.70 eV. Of that relaxation, 0.57 eV is the correction for the cell's size, mostly for the ions' polarisation beyond it. The motion and its forces are only those within the cell. An atom moves by 1.5 Å or more, so that distance is too long if a like site lies nearer. By the forces that set off that motion, the phonons' mean energy is 55 meV, and so the Huang–Rhys factor is 31. That makes the band 0.72 eV wide at half its height in the cold, and 0.81 eV at 300 K. The two states' parabolas cross 0.07 eV up, which is the classical barrier to capture without light. Any error in HSE06's gap passes into these energies. This capture is at the level (+3/+2), 2.41 eV above the valence-band top and 2.08 eV below the conduction-band bottom. That isn't among the levels above, since the state at a charge of +3 misses being stable by 0.34 eV where it comes nearest. In that state, with one unpaired electron and 54% of the atoms' spin on one C and one W, it has 2 O at 1.35 Å, where O had 2 W at 1.89 to 2.10 Å and 1 La at 2.49 Å (of which 1 La is now 3.35 Å away and 2 W are now 2.15 to 3.32 Å away), and lies 1.7 Å off the site, and one O atom has moved 1.2 Å towards the defect's site. One pair of parabolas doesn't describe so long a move, so the phonons' energy, the Huang–Rhys factor and the barrier can't be trusted. By these energies so much of what the capture frees goes to phonons that it would hardly give light, so its peak and width are only for information. The hole is taken from its band's edge, though by this method it first traps itself in this crystal, by 0.83 eV, which would lower the zero-phonon line by as much. In our tests in GaN, this method's emission peaks were 0.15 to 0.9 eV too low.", "These numbers aren't settled, and are only for information. In mid-gap the formation energy came out at 1.36 eV.", "O₂ is taken as no richer than at 1000 K and 1 bar, and all else is at 0 K. With the Fermi level less than 1.90 eV above the valence-band top its energy is below zero, so it would form until it had pushed the Fermi level back.", "Another form of this crystal is 4 meV per atom lower, so this one may be unstable to a distortion that this supercell can't hold."]}, "run_times": {"this_property": ["Our DFT code, r²SCAN single point (26 atoms, 36 k-points): 26 s on 4 vCPUs (Intel Xeon Platinum 8259CL).", "Our DFT code, HSE06 single point with band energies (26 atoms, 3×3×3 k-mesh, bands at 1 k-point): 2.2 min on 16 vCPUs (AMD EPYC).", "Our DFT code, r²SCAN single point with band energies (26 atoms, 60 k-points, bands at 4 k-points): 65 s on 4 vCPUs (Intel Xeon Platinum 8259CL).", "Our DFT code, r²SCAN DFPT Γ-point phonons, permittivity and Born charges with their ground state (26 atoms, 36 k-points, further k-points of its own for the field's response): 6 s on one H100 GPU.", "pydefect, finite-size charge corrections, 26 runs: 2 to 3 s each on 4 vCPUs (AMD EPYC), summing to 63 s.", "Its runs, timed or not, include those on the perfect crystal, and any on an element, but not those behind its hull of competing phases."]}}